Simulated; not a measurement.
{"formula": "ZnSiSb2", "space_group": "I-42d", "property": "point defect", "of": {"defect": "Al on Si's site"}, "method": {"name": "HSE06 supercell at one k-point, with the atoms held where r²SCAN+rVV10 left them after a search in PBEsol, and corrected for its size", "program": "VASP 6.6.1, with our DFT code for the band gap and the permittivities, and pydefect 0.10.1 for the correction"}, "notes": ["Charges from +1 to −1 were calculated, in a supercell of 48 atoms whose images lie 11.2 Å apart. There, at one mean-value k-point, away from Γ, VASP relaxed eight defect structures with PBEsol, and then, with r²SCAN+rVV10, the best at each charge that the defect held. A relaxation stops, often at its first step in the second functional, once it is predicted to gain under 4 meV more in the first or 8 meV in the second, and that gain is counted. One that runs out of steps may have up to 50 meV left. The size correction (after Kumagai and Oba) uses a static permittivity of 14.8 to 15.1 by axis.", "Only the nearest neighbours are listed, so longer bonds may be left out.", "A shallow level's depth isn't the hybrid's own, since the model takes its mass and permittivity from the study in r²SCAN.", "The remaining notes are on the crystal's structure and ground state.", "Without spin–orbit coupling, a narrow gap in r²SCAN+rVV10 of a compound of Sb, Te, Hg or Tl can be too wide as well as too narrow.", "With spin–orbit coupling a gap in r²SCAN+rVV10 is usually too narrow, so it needn't be nearer the real one than the gap without."], "caution": "Some of these results are doubtful; see the notes after them.", "structure": {"cell": {"a": 6.038, "c": 11.898}, "sites": [["Zn", "4a", 0, 0, 0], ["Si", "4b", 0, 0, 0.5], ["Sb", "8d", 0.2541, 0.25, 0.125]], "relaxed_in": "r²SCAN+rVV10", "starting_structure": "a calculated one from the Alexandria database"}, "values": {"host_band_gap_eV": 1.18, "stable_charges": [0, -1], "transition_levels": [{"charges": "0/-1", "above_valence_band_eV": 0.01, "below_conduction_band_eV": 1.16, "kind": "shallow acceptor"}]}, "ground_state": {"method": "r²SCAN+rVV10", "program": "our DFT code", "energy_above_hull_meV_per_atom": 40, "magnetic_order": "none"}, "notes_on_the_results": {"notes": ["VASP then ran HSE06 on two of the defect's structures and on the perfect cell, with the atoms held. Those are the states that were stable in r²SCAN or might become so, and the hybrid hasn't tested any other charge. The valence-band top is the perfect cell's highest level, moved by r²SCAN's step from its k-point to the true top, and the gap of 1.2 eV is HSE06's by our DFT code. These values leave out spin–orbit coupling, which narrows the ground state's gap by 0.19 eV.", "As the Fermi level rises through the gap, the defect's charge goes from 0 to −1. (0/−1) is shallow: no deeper state of its hole was found, and a hydrogen-like model with a calculated band mass of 0.22 free-electron masses binds it by roughly 0.014 eV. No positive state was found to be stable in the gap.", "Counting from the valence-band top, the study from r²SCAN+rVV10's energies, in the same gap, has (0/−1) shallow, about 0.014 eV from the valence-band top by a hydrogen-like model.", "At a charge of −1, it has 4 Sb at 2.63 Å, where Si had 4 Sb at 2.59 Å.", "In HSE06 some of the charge is in a band at a charge of 0, so that state is left out.", "These further numbers aren't settled. A state at a charge of 0 isn't counted, since some of the charge is in a band. If it is counted, then by HSE06's own states, at 0 and −1, (0/−1) lies 0.03 eV above the valence-band top. The energy of so spread a hole depends on the cell. At its one k-point, the perfect crystal's highest filled level lies 0.28 eV below the valence-band top, and the hole gains up to 0.10 eV by exchange with itself."], "on_the_method": {"known_error": "Only two deep acceptors' levels were checked, which were 0.06 and 0.13 eV deeper than measured."}}, "run_times": {"this_property": ["Our DFT code, r²SCAN single point, 2 runs (8 atoms): 7 s (75 k-points) and 12 s (200 k-points) on 4 vCPUs (AMD EPYC).", "Our DFT code, r²SCAN single point with band energies, 2 runs (8 atoms, 5×5×5 k-mesh): 12 s (bands at 24 k-points) and 17 s (bands at 70 k-points) on 4 vCPUs (AMD EPYC).", "Our DFT code, HSE06 single point with band energies (8 atoms, 75 k-points, bands at 5 k-points): 73 s on 16 vCPUs (Intel Xeon).", "Our DFT code, r²SCAN single point with band energies (8 atoms, 5×5×5 k-mesh, bands at 4 k-points): 13 s on 4 vCPUs (Intel Xeon).", "Our DFT code, r²SCAN DFPT Γ-point phonons, permittivity and Born charges with their ground state (8 atoms, 5×5×5 k-mesh, 9×9×9 k-mesh for the density and further k-points of its own for the field's response): 2.8 min on 16 vCPUs (Intel Xeon).", "pydefect, finite-size charge corrections, 8 runs: 2 to 3 s each on 4 vCPUs (AMD EPYC), summing to 18 s.", "Its runs, timed or not, include those on the perfect crystal, and the semilocal search for the defect's structures."]}}